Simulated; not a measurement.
{"formula": "Ca3AsCl3", "space_group": "Pm-3m", "property": "point defect", "of": {"defect": "interstitial Ca"}, "method": {"name": "DD-RSH-CAM supercell at one k-point, with the atoms held where r²SCAN+rVV10 left them after a search in PBEsol, and corrected for its size", "program": "VASP 6.6.1, with our DFT code for the band gap and the permittivities, and pydefect 0.10.1 for the correction", "known_error": "This sort of defect wasn't checked systematically, but donors' levels deeper than 0.1 eV were 0.4 eV from measured ones on average, and anion vacancies' 0.2 eV."}, "notes": ["Only a few of its possible places were calculated, so a lower one may have been missed. Only the nearest neighbours are listed, so longer bonds may be left out.", "The remaining notes are on the crystal's structure and ground state.", "The gap in r²SCAN+rVV10 is typically 20 to 30% too narrow, by our tests."], "caution": "Some of these results are doubtful; see the notes after them.", "values": {"host_band_gap_eV": 3.67, "stable_charges": null, "transition_levels": [{"charges": "+2/+1", "above_valence_band_eV": null, "below_conduction_band_eV": null}, {"charges": "+1/0", "above_valence_band_eV": null, "below_conduction_band_eV": null}]}, "structure": {"cell": {"a": 5.716}, "sites": [["Ca", "3c", 0, 0.5, 0.5], ["As", "1b", 0.5, 0.5, 0.5], ["Cl", "3d", 0.5, 0, 0]], "relaxed_in": "r²SCAN+rVV10", "starting_structure": "a calculated one from the Materials Project"}, "ground_state": {"method": "r²SCAN+rVV10", "program": "our DFT code", "energy_above_hull_meV_per_atom": 0, "magnetic_order": "none"}, "notes_on_the_results": {"notes": ["Charges from +2 to 0 were calculated, in a supercell of 56 atoms whose images lie 11.4 Å apart. There, at one k-point, VASP relaxed five defect structures with PBEsol, and then, with r²SCAN+rVV10, the best at each charge that the defect held. A relaxation stops, often at its first step in the second functional, once it is predicted to gain under 4 meV more in the first or 8 meV in the second, and that gain is counted. One that runs out of steps may have up to 50 meV left. The size correction (after Kumagai and Oba) uses a static permittivity of 9.4.", "VASP then ran DD-RSH-CAM on two of the defect's structures and on the perfect cell, with the atoms held. Those are the states that were stable in r²SCAN or might become so, and the hybrid hasn't tested any other charge. The valence-band top is the perfect cell's highest level, moved by r²SCAN's step from its k-point to the true top, and the gap of 3.7 eV is DD-RSH-CAM's by our DFT code. DD-RSH-CAM's share of exact exchange falls from 100% at short range to 24% at long range, which is the inverse of the crystal's electronic permittivity, and is half way between at 0.4 Å.", "As the Fermi level rises through the gap, the defect's charge seems to go from +2 to +1, then 0. (+2/+1) isn't settled: at a charge of +1, no state was found that holds its electron, but with a calculated band mass of 0.65 free-electron masses that would be bound too tightly for a hydrogen-like model. (+1/0) isn't settled: at a charge of +1, no state was found that holds its electron, but with a calculated band mass of 0.65 free-electron masses that would be bound too tightly for a hydrogen-like model. It isn't known whether the defect can turn negative.", "Counting from the valence-band top, the study from r²SCAN+rVV10's energies, in HSE06's gap of 2.7 eV, has (+2/+1) not settled; (+1/0) not settled. Not all of that study's levels are settled.", "At a charge of +2, it has 6 Cl at 2.74 Å.", "In DD-RSH-CAM some of the charge is in a band at a charge of +1, so that state is left out.", "These further numbers aren't settled. A state at a charge of +1 isn't counted, since some of the charge is in a band. If it is counted, then by DD-RSH-CAM's own states, at +2 and +1, (+2/+1) lies 0.47 eV below the conduction-band bottom. The energy of so spread an electron depends on the cell. At its one k-point, the perfect crystal's lowest empty level lies 0.45 eV above the conduction-band bottom, and the electron gains up to 0.38 eV by exchange with itself."]}, "run_times": {"this_property": ["Our DFT code, r²SCAN DFPT permittivity and Born charges with their ground state (7 atoms, 5×5×5 k-mesh, 6×6×6 k-mesh for the field's response in a reduced basis): 2.2 min on 4 vCPUs (Intel Xeon).", "Our DFT code, RPA@r²SCAN dielectric matrix at one q-point with its ground state (7 atoms, 4 k-points, 779 empty bands, 150 eV screening cutoff): 16 s on 16 vCPUs (AMD EPYC).", "Our DFT code, DD-RSH-CAM single point (7 atoms, 54 k-points): 12 s on 16 vCPUs (AMD EPYC).", "Our DFT code, r²SCAN single point, 2 runs (7 atoms): 3 s (54 k-points) and 5 s (256 k-points) on 4 vCPUs (Intel Xeon).", "Our DFT code, r²SCAN single point with band energies, 3 runs (7 atoms): from 3 s (54 k-points, bands at 3 k-points) to 6 s (54 k-points, bands at 36 k-points) on 4 vCPUs (Intel Xeon), summing to 13 s.", "Our DFT code, HSE06 single point (7 atoms, 54 k-points): 40 s on 16 vCPUs (Intel Xeon).", "Our DFT code, r²SCAN DFPT Γ-point phonons, permittivity and Born charges with their ground state (7 atoms, 5×5×5 k-mesh, 6×6×6 k-mesh for the field's response in a reduced basis): 52 s on 16 vCPUs (Intel Xeon).", "pydefect, finite-size charge corrections, 6 runs: 1 to 2 s each on 4 vCPUs (AMD EPYC), summing to 11 s.", "Its runs, timed or not, include those on the perfect crystal, and the semilocal search for the defect's structures."]}}